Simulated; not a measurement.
{"formula": "SrNiSnAs", "space_group": "Cmcm", "property": "orbital make-up of the electronic states", "method": {"name": "r²SCAN, with Löwdin's projections of the states", "program": "our DFT code", "known_error": "In our tests on 61 crystals, our DFT code and VASP agreed within 0.05 eV on a centre and 1 point on a share nine times in ten, but another choice of orbitals often changes a share by 10 to 60% of itself, and typically moves a centre by 0.1 eV, or by 0.3 for an early metal's d and 0.7 for a metal's p."}, "notes": ["Our DFT code projects the states on free atoms' orbitals, made orthogonal by Löwdin's method, and our own script averages over energy, so counts and shares are approximate.", "A shell's centre is the mean energy of the middle 80% of its filled states, over all its element's atoms, and its marks are the means around their 10% and 90% points. Its count includes its share of the bonds, so a formally empty shell has one too.", "Energies are from the Fermi level, and states are counted down to −12 eV, or −17 for Sn 5s, Sn 5p, As 4s and As 4p. A shell may have gaps between its marks, so its centre is a mean and needn't be a level. Weight in a distant band can pull a mark far out, and the centre too.", "Densities of states are of both spins, and are converged to about 5%, except beside narrow peaks and in dips. Those at the Fermi level are averaged over about 0.1 eV, so beside a steep edge they take in its tail.", "The rest of the states lies in shells that aren't named, such as most elements' outer s, or in no orbital, as between the atoms. Most metals' empty p shells aren't projected on, so their neighbours' counts and shares take in part of that weight.", "The empty d shell of Sr is projected on for the shares, and not for the counts.", "The d shell of Sr is wide enough to take in part of the neighbours' states, so its weight at the Fermi level can be too high.", "These states are calculated without spin–orbit coupling, which would split Sn 5p."], "structure": {"cell": {"a": 4.461, "b": 17.584, "c": 4.475}, "sites": [["Sr", "4c", 0, 0.0962, 0.25], ["Ni", "4c", 0, 0.3268, 0.25], ["Sn", "4c", 0, 0.7493, 0.25], ["As", "4c", 0, 0.4569, 0.25]], "relaxed_in": "r²SCAN", "starting_structure": "a calculated one from the Open Quantum Materials Database"}, "values": {"filled_shells": {"Ni 3d": {"electrons_per_atom": 9.0, "centre_eV": -1.97, "lower_mark_eV": -3.2, "upper_mark_eV": -1.0}, "Sn 5s": {"electrons_per_atom": 1.5, "centre_eV": -7.71, "lower_mark_eV": -10.1, "upper_mark_eV": -3.2}, "Sn 5p": {"electrons_per_atom": 3.1, "centre_eV": -3.14, "lower_mark_eV": -7.0, "upper_mark_eV": -0.7}, "As 4s": {"electrons_per_atom": 1.8, "centre_eV": -11.14, "lower_mark_eV": -12.7, "upper_mark_eV": -6.3}, "As 4p": {"electrons_per_atom": 4.0, "centre_eV": -3.22, "lower_mark_eV": -5.6, "upper_mark_eV": -0.9}}, "states_at_the_fermi_level_per_eV_per_atom": 0.51, "mean_states_per_eV_per_atom_in_ranges_from_the_fermi_level": {"−1.5 to 0 eV": 0.63, "−0.3 to 0 eV": 0.44, "0 to 0.3 eV": 0.48, "0 to 1.5 eV": 0.37}, "shares_at_the_fermi_level_percent": {"Ni 3d": 31, "As 4p": 24, "Sn 5p": 17, "Sr 4d": 13, "Sn 5s": 5, "As 4s": 2, "the rest": 8}, "states_at_the_fermi_level_per_eV_per_atom_of_its_element": {"Sr 4d": 0.27, "Ni 3d": 0.63, "Sn 5s": 0.092, "Sn 5p": 0.35, "As 4s": 0.035, "As 4p": 0.49}}, "ground_state": {"method": "r²SCAN", "program": "our DFT code", "energy_above_hull_meV_per_atom": 80, "magnetic_order": "none"}, "notes_on_the_results": {"notes": ["Within 1.5 eV of the Fermi level the density of states, per eV and atom and averaged over about 0.1 eV, is highest (1.28) at the lower end of that range. Within 1.5 eV of the Fermi level it is lowest (0.31) at +1.25 eV."]}, "run_times": {"this_property": ["Our DFT code, r²SCAN single point with density of states, 2 runs (8 atoms, 8×8×8 k-mesh, 15×15×15 k-mesh for the density of states): 42 s each on 16 vCPUs (AMD EPYC).", "Of these, the runs added for the analysis of the shells (methods run: r²SCAN) used 11 vCPU-minutes.", "Of these, the runs added for the analysis of the Fermi level (methods run: r²SCAN) used 11 vCPU-minutes.", "A calculation may also rest on runs that weren't added for it."]}}